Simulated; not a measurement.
{"formula": "TlAgPuS3", "space_group": "Cmcm", "property": "band gap", "method": {"name": "HSE06, without phonons or spin–orbit coupling", "program": "dft", "known_error": "We have no test on such magnets, and in our tests on four magnetic dioxides of actinides HSE06 missed the measured gap by 0.3 eV on average."}, "notes": ["The least direct gap is taken within one spin.", "HSE06's band edges were sought on its k-mesh, at points where the ground state's bands lie at or near their edges, and where its own levels pointed to a narrower gap. So a place that symmetry doesn't fix is usually taken from those bands, and is only rough.", "Spin–orbit coupling, which is left out, splits a partly filled f shell, and may change this gap markedly.", "Coordinates of k are in the reciprocal axes of the conventional cell.", "The remaining notes are on the crystal's structure and ground state.", "A partly filled 5f shell has several states in r²SCAN, and a calculation can end in one that is up to 0.1 eV per atom above the lowest, with another gap and another ranking of the magnetic orders.", "r²SCAN puts the filled 5f levels of plutonium too high and the empty ones too low, so the real gap may be much wider than r²SCAN's.", "r²SCAN can choose the wrong magnetic order, or give one to a crystal that really has none."], "caution": "The crystal's structure or ground state is in some doubt; see the notes after the results.", "values": {"band_gap_eV": 0.86, "gap_type": "indirect", "valence_top_at": "Γ", "conduction_bottom_at": "near k = (0.33, 1, 0)", "least_direct_gap_eV": 1.24, "least_direct_gap_at": "near k = (0.33, 1, 0)", "band_gap_with_spin_orbit_eV": null}, "structure": {"cell": {"a": 4.103, "b": 13.778, "c": 10.589}, "sites": [["Tl", "4c", 0, 0.2727, 0.25], ["Ag", "4c", 0, 0.5657, 0.25], ["Pu", "4a", 0, 0, 0], ["S", "4c", 0, 0.9461, 0.25], ["S", "8f", 0, 0.3734, 0.5318]], "relaxed_in": "r²SCAN", "starting_structure": "a calculated one from the Open Quantum Materials Database"}, "ground_state": {"method": "r²SCAN", "program": "dft", "energy_above_hull_meV_per_atom": 0, "band_gap_eV": 0.29, "band_gap_with_spin_orbit_eV": 0.28, "magnetic_order": "ferromagnetic", "kind_of_order_is_decided_in_this_method": false}, "notes_on_the_results": {"notes": ["Both edges belong to the majority spin.", "HSE06 with spin–orbit coupling isn't set up here for magnets. The change that the coupling makes in r²SCAN would leave a gap of 0.85 eV, but what it does to this partly filled shell there needn't hold in HSE06.", "The remaining notes are on the crystal's structure and ground state.", "The ground state's moments on plutonium are the spins alone, without the orbital moments that spin–orbit coupling brings. The real moments on plutonium, and their order, may be quite different, or they may vanish.", "The magnetic order is undecided, since the lowest states are too close to rank with confidence.", "The gap depends on the order: in r²SCAN and on the same k-points, another state, with opposed spins and no net moment, has a gap that is 0.05 eV wider."]}, "run_times": {"this_property": ["HSE06 single point with band energies, 2 runs (12 atoms, 24 k-points, bands at 7 k-points, spin-polarised): 8.6 to 16 min each on 16 vCPUs (Intel Xeon).", "PBEsol+U single point, 2 runs (12 atoms, 12 k-points, spin-polarised): 15 to 44 s each on 4 vCPUs (Intel Xeon).", "PBEsol+U search for the lowest filling of the orbitals (12 atoms, 12 k-points, spin-polarised, light settings): 99 s on 4 vCPUs (Intel Xeon).", "Together these used 6.7 vCPU-hours."]}}